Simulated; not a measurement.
{"material": "amorphous Al₄₁Hf₂₀Te₃₉ oxide", "family": "optical oxide films and glasses", "design": {"base": "Al", "second": "Te", "second_percent": 39, "third": "Hf", "third_percent": 20, "fourth": null, "fourth_percent": 0}, "nominal_atomic_percent": {"Al": 14.67, "Hf": 7.16, "O": 64.22, "Te": 13.95}, "method": "One cell of this glass, which learned potentials quenched from the melt and DFT then relaxed. One cell's values scatter about the glass's. Springs kept the hot anions from pairing. So fast a quench leaves more disorder than a real glass has, and the composition may really crystallise or unmix. VASP then calculated the cells in r²SCAN+rVV10 at one k-point, without spin. A cell counts as relaxed if no force is over 0.15 eV/Å. A learned potential proposes how the ions follow a strain or a field, and directions in which it slides are pinned. That can leave one cell's modulus a fifth too high. The moduli are Voigt's averages, an upper bound. Neighbours are counted within 1.32 times the cation's usual distance to its three nearest anions, and their means are over the cations. The mean bond length averages each kind of bond's median. The formation energy is from the elements' crystals and molecules, whose runs had their own cutoff and k-meshes, with no correction. The electrons' responses are plain r²SCAN's. The spectrum is of independent electrons on a finer mesh, with the empty bands raised by HSE06's shift. Tauc's line is fitted where α is 30,000 to 200,000 per cm, and no gap is given where it ends well below the cells' lowest transitions. The index is at 633 nm, from ε∞ in a finite field, with that spectrum's dispersion.", "check_against_measurements": {"summary": "Against measurements on dense films and bulk glasses of oxides and oxynitrides, this method's mean error, and its root-mean-square error in a change, were: density 1% low and 5% (45 cases); Young's modulus 18% low and 21% (29 cases); index 1% high and 3% (34 cases); dielectric constant κ 3% low and 37% (76 cases); Tauc gap 13% low and 23% (31 cases, and 1 with no value). Over amorphous materials of all sorts, they were 1% high and 2% for 50 bond lengths, and 1% high and 13% for 53 coordination numbers. No formation energy or thermal conductivity was compared.", "properties": {"density": {"bar": "met", "least_change_taken_as_resolved": "12%"}, "Young's modulus": {"bar": "missed, with an error in a change of 21% (23% among films), against a bar of 11% and 64% for predicting no change", "least_change_taken_as_resolved": "26%"}, "refractive index": {"bar": "missed, with an error in a change of 4.1% among films, against a bar of 3.5% and 19% for predicting no change", "least_change_taken_as_resolved": "7%"}, "dielectric constant κ": {"bar": "missed, with an error in a change of 37% (45% among films), against a bar of 15% and 90% for predicting no change", "least_change_taken_as_resolved": "57%"}, "Tauc gap": {"bar": "missed, with an error in a change of 23%, against a bar of 9% and 39% for predicting no change", "least_change_taken_as_resolved": "26%"}, "mean bond length": {"bar": "missed, with an error in a change of 2.7% among films, against a bar of 2% and 22% for predicting no change", "least_change_taken_as_resolved": "4%"}, "mean coordination number": {"bar": "missed, with an error in a change of 13% (15% among films), against a bar of 10% and 69% for predicting no change", "least_change_taken_as_resolved": "17%"}}}, "atoms_in_the_cell": {"Al": 14, "Hf": 7, "O": 63, "Te": 14}, "density_g_per_cm3": 5.749, "youngs_modulus_gpa": 101.837, "mean_coordination": 4.771, "mean_bond_length_angstrom": 1.95, "formation_energy_ev_per_atom": -2.425, "static_dielectric_constant": 14.922, "refractive_index": 2.014, "tauc_gap_ev": 4.055, "bulk_modulus_gpa": 72.642, "shear_modulus_gpa": 40.209, "electronic_dielectric_constant": 3.892, "hse06_gap_between_levels_at_gamma_ev": 3.951, "failures": [], "structure_from_the_learned_potential": {"cubic_cell_side_angstrom": 10.811, "positions_angstrom": {"Al": [[10.108, 8.195, 2.707], [6.754, 7.23, 2.334], [5.88, 5.59, 5.374], [10.213, 8.471, 10.22], [4.853, 9.487, 2.492], [3.233, 5.299, 6.225], [1.391, 7.168, 4.324], [4.847, 7.242, 8.122], [0.899, 1.912, 1.873], [5.588, 4.214, 9.414], [9.966, 0.511, 3.921], [8.486, 2.838, 3.458], [3.08, 9.673, 9.314], [8.374, 4.919, 7.124]], "Hf": [[7.536, 6.492, 9.809], [4.223, 1.753, 0.57], [1.404, 10.005, 1.862], [6.057, 4.288, 1.954], [8.795, 5.929, 4.165], [5.27, 1.501, 3.707], [3.016, 4.326, 3.495]], "O": [[0.056, 8.469, 1.074], [8.599, 6.209, 8.203], [9.859, 1.045, 7.462], [2.1, 10.625, 8.205], [10.556, 6.73, 3.722], [0.689, 7.723, 6.105], [2.15, 6.421, 2.675], [9.317, 9.848, 2.843], [5.445, 1.676, 5.757], [2.312, 6.053, 7.634], [1.166, 1.352, 5.986], [5.288, 2.995, 8.152], [6.458, 0.226, 7.888], [4.731, 6.224, 6.662], [9.399, 5.08, 10.736], [0.741, 0.73, 3.224], [8.936, 3.35, 7.708], [9.381, 2.13, 4.943], [9.681, 10.229, 5.259], [9.241, 4.356, 3.083], [9.064, 1.435, 2.629], [6.862, 4.364, 6.322], [7.335, 4.291, 9.524], [5.478, 5.955, 9.23], [4.936, 7.605, 2.66], [4.202, 5.234, 2.107], [0.92, 8.821, 3.451], [3.238, 9.074, 1.784], [9.496, 5.136, 5.82], [3.087, 7.752, 4.784], [3.808, 8.171, 9.126], [8.469, 7.395, 2.729], [7.682, 3.299, 1.193], [1.353, 3.562, 2.579], [0.637, 3.664, 8.767], [4.441, 4.651, 4.879], [6.543, 8.01, 8.22], [1.696, 5.013, 0.18], [7.002, 0.295, 3.7], [1.982, 5.412, 4.928], [2.51, 1.148, 1.486], [1.841, 9.936, 10.552], [8.553, 8.014, 10.449], [2.762, 2.335, 9.993], [5.095, 0.385, 1.908], [6.652, 5.716, 3.612], [0.126, 0.575, 0.794], [6.39, 1.437, 10.44], [6.664, 6.068, 0.977], [0.443, 7.634, 9.025], [3.276, 2.256, 4.453], [4.496, 2.856, 2.389], [4.809, 8.875, 6.656], [6.591, 9.059, 2.02], [2.79, 3.605, 6.896], [7.27, 6.996, 5.675], [4.458, 10.175, 4.152], [8.913, 8.902, 7.408], [5.025, 3.645, 0.137], [10.588, 3.062, 0.875], [4.352, 10.804, 9.936], [6.729, 2.977, 3.548], [10.199, 10.076, 9.383]], "Te": [[6.255, 10.553, 9.691], [8.742, 3.279, 10.439], [3.386, 9.388, 5.564], [0.158, 4.857, 1.424], [2.975, 1.817, 6.297], [0.437, 6.475, 7.532], [10.454, 10.003, 6.938], [6.648, 2.313, 7.038], [7.799, 10.696, 2.033], [3.515, 6.98, 1.478], [0.779, 0.558, 9.711], [2.329, 4.092, 9.355], [7.153, 8.731, 6.554], [10.4, 2.719, 6.564]]}}, "structure_relaxed_by_dft": {"cubic_cell_side_angstrom": 10.849, "positions_angstrom": {"Al": [[10.141, 8.22, 2.715], [6.787, 7.262, 2.332], [5.906, 5.592, 5.39], [10.268, 8.476, 10.254], [4.869, 9.531, 2.515], [3.252, 5.314, 6.244], [1.401, 7.205, 4.351], [4.892, 7.276, 8.124], [0.901, 1.914, 1.879], [5.609, 4.239, 9.455], [9.997, 0.518, 3.937], [8.507, 2.845, 3.453], [3.081, 9.722, 9.358], [8.401, 4.923, 7.126]], "Hf": [[7.575, 6.501, 9.839], [4.222, 1.78, 0.587], [1.407, 10.041, 1.88], [6.076, 4.315, 1.963], [8.833, 5.95, 4.176], [5.293, 1.522, 3.721], [3.023, 4.358, 3.51]], "O": [[0.055, 8.503, 1.081], [8.629, 6.189, 8.236], [9.879, 1.031, 7.468], [2.079, 10.672, 8.263], [10.592, 6.767, 3.752], [0.724, 7.754, 6.133], [2.169, 6.453, 2.698], [9.332, 9.874, 2.871], [5.443, 1.713, 5.773], [2.342, 6.112, 7.64], [1.163, 1.377, 5.989], [5.302, 3.038, 8.177], [6.399, 0.286, 7.934], [4.765, 6.221, 6.684], [9.419, 5.063, 10.796], [0.731, 0.731, 3.229], [8.942, 3.341, 7.715], [9.417, 2.142, 4.944], [9.733, 10.268, 5.275], [9.273, 4.368, 3.088], [9.081, 1.425, 2.638], [6.881, 4.37, 6.341], [7.361, 4.289, 9.589], [5.522, 5.983, 9.244], [4.959, 7.632, 2.66], [4.215, 5.268, 2.116], [0.924, 8.852, 3.462], [3.25, 9.102, 1.815], [9.525, 5.108, 5.818], [3.109, 7.793, 4.776], [3.88, 8.258, 9.117], [8.503, 7.415, 2.728], [7.708, 3.307, 1.217], [1.355, 3.578, 2.587], [0.652, 3.696, 8.788], [4.457, 4.674, 4.878], [6.608, 8.019, 8.217], [1.665, 5.0, 0.192], [7.017, 0.304, 3.691], [1.995, 5.443, 4.947], [2.513, 1.158, 1.497], [1.841, 9.971, 10.606], [8.606, 8.012, 10.473], [2.754, 2.369, 10.062], [5.084, 0.396, 1.931], [6.678, 5.738, 3.618], [0.128, 0.562, 0.8], [6.369, 1.451, 10.5], [6.681, 6.094, 0.977], [0.471, 7.641, 9.06], [3.271, 2.275, 4.457], [4.517, 2.882, 2.404], [4.874, 8.843, 6.621], [6.616, 9.101, 2.06], [2.804, 3.621, 6.901], [7.334, 6.998, 5.693], [4.476, 10.206, 4.181], [8.983, 8.9, 7.394], [5.039, 3.674, 0.142], [10.614, 3.063, 0.9], [4.337, 0.022, 9.991], [6.751, 2.998, 3.561], [10.257, 10.082, 9.409]], "Te": [[6.223, 10.623, 9.727], [8.748, 3.283, 10.501], [3.432, 9.401, 5.589], [0.152, 4.848, 1.444], [2.96, 1.838, 6.294], [0.477, 6.505, 7.551], [10.497, 10.049, 6.95], [6.637, 2.322, 7.064], [7.835, 10.726, 2.047], [3.532, 7.014, 1.511], [0.767, 0.535, 9.761], [2.328, 4.102, 9.406], [7.218, 8.732, 6.565], [10.396, 2.719, 6.581]]}}, "run_times": ["melt and quench on the learned potential PET-MAD-S 1.6 (with VASP's single points, to correct its pressure), 6 runs (98 to 103 atoms): 7,866 to 8,951 s each on 4 vCPUs (AMD EPYC).", "r²SCAN+rVV10 relaxation in VASP, 6 runs (98 to 103 atoms): 438 to 699 s each on 16 vCPUs (AMD EPYC).", "r²SCAN response to a field in VASP, 4 runs (98 to 103 atoms): 1,277 to 3,843 s each on 16 vCPUs (AMD EPYC).", "r²SCAN+rVV10 force constants in VASP, 4 runs (98 to 103 atoms): 523 to 753 s each on 16 vCPUs (AMD EPYC).", "r²SCAN+rVV10 elastic constants in VASP, 6 runs (98 to 103 atoms): 834 to 1,825 s each on 16 vCPUs (AMD EPYC).", "HSE06 levels in VASP, 4 runs (98 to 103 atoms): 174 to 244 s each on 16 vCPUs (AMD EPYC).", "r²SCAN optical spectrum in VASP, 4 runs (98 to 103 atoms): 506 to 830 s each on 16 vCPUs (AMD EPYC).", "r²SCAN response to a field in VASP (again, by damped steps, as the Born charges had missed their sum rule) (103 atoms): 2,700 s on 16 vCPUs (AMD EPYC).", "r²SCAN response to a field in VASP (again, by damped steps, as the Born charges had missed their sum rule), with no result: 2,657 s on 16 vCPUs (AMD EPYC)."]}